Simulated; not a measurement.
{"formula": "CuCr2(P2O7)2", "space_group": "P2_1/c", "property": "magnetic ground state among collinear orders", "method": {"name": "r²SCAN+U (U = 1 eV on Cr)", "program": "dft", "known_error": "On oxides and halides with a U in our tests, it told rightly whether a magnet has a net moment or is an antiferromagnet in 158 of 184, missed measured ordered moments by 0.3 μB on average, and gave an order to 10 of 11 that really have none. Its competing phases and elements may have used any of our builds. Put on one zero, their energies agreed within 0.13 meV per atom in nine of ten, but about one magnetic run in fifty ended in another state."}, "notes": ["The moments are spins alone, and a site's is that within a sphere whose radius is about 0.4 of its atom's shortest bond.", "A label such as O2 counts that element's sites, in the structure's order."], "caution": "Some of these results are doubtful; see the notes after them.", "structure": {"cell": {"a": 6.564, "b": 5.139, "c": 16.539, "beta": 111.19}, "sites": [["Cu", "2a", 0, 0, 0], ["Cr", "4e", 0.2111, 0.2449, 0.8841], ["P", "4e", 0.1144, 0.2531, 0.6698], ["P", "4e", 0.4564, 0.2235, 0.5966], ["O", "4e", 0.0225, 0.539, 0.8859], ["O", "4e", 0.0448, 0.5184, 0.621], ["O", "4e", 0.1226, 0.2215, 0.2603], ["O", "4e", 0.2613, 0.1996, 0.0127], ["O", "4e", 0.3591, 0.222, 0.6726], ["O", "4e", 0.3646, 0.5794, 0.3798], ["O", "4e", 0.4756, 0.0526, 0.4108]], "relaxed_in": "r²SCAN+U (U = 1 eV on Cr)", "starting_structure": "a guess, made by putting other elements into another crystal's structure, and relaxing or resizing it with learned potentials"}, "values": {"magnetic_order": "antiferromagnetic", "kind_of_order_is_decided_in_this_method": true, "net_moment_μB_per_formula_unit": 0.0, "site_moments_μB": {"Cu": [0.7, -0.7], "Cr": [2.39, -2.39], "O2": [0.06, -0.06], "O4": [0.05, -0.05]}, "list_of_orders": [{"order": "the ground state's order (spins opposed in none of the Cr–Cu pairs at 3.02 Å, none at 4.75 Å, all at 4.99 Å and all of the Cr–Cr pairs at 5.01 Å)", "energy_meV_per_magnetic_atom": -2.8}, {"order": "spins opposed in none of the Cr–Cu pairs at 3.02 Å, all at 4.75 Å, none at 4.99 Å and half of the Cr–Cr pairs at 5.01 Å", "energy_meV_per_magnetic_atom": -2.0}, {"order": "spins opposed in none of the Cr–Cu pairs at 3.02 Å, all at 4.75 Å, all at 4.99 Å and half of the Cr–Cr pairs at 5.01 Å", "energy_meV_per_magnetic_atom": -1.9}, {"order": "parallel spins", "energy_meV_per_magnetic_atom": 0}, {"order": "Cr opposed to Cu (spins opposed in all of the Cr–Cu pairs at 3.02 Å, all at 4.75 Å, all at 4.99 Å and none of the Cr–Cr pairs at 5.01 Å)", "energy_meV_per_magnetic_atom": 0.3}]}, "ground_state": {"method": "r²SCAN+U", "program": "dft", "energy_above_hull_meV_per_atom": 0}, "notes_on_the_results": {"notes": ["By their coarse meshes of k-points, the list's energies can be several meV off.", "Spins are parallel out to 4.75 Å, and opposed in all of the Cr–Cu pairs at 4.99 Å and in all of the Cr–Cr pairs at 4.99 Å. The spins form alternating (102) layers, 4.1 Å apart.", "This is the lowest state found from 21 collinear starts. The list's distances and energies, per Cu or Cr atom, are from rougher runs with fewer k-points, on the structure relaxed from parallel spins. With the full k-points, and relaxed only where that promised a gain, this state lies 2.8 meV per Cu or Cr atom below parallel spins. Relaxing this order promised next to no gain, so its structure is the one to which the parallel start relaxed. The list leaves out further states, from −1.5 up.", "The crystal has moments on Cu, which has no U, and in our tests on such compounds the gap in r²SCAN+U was typically a third of HSE06's."]}}